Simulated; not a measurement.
{"formula": "SrHI3O9", "space_group": "P2_1/c", "property": "relaxed structure and ground state", "method": {"name": "BLYP", "program": "dft", "in_general": "The crystal is relaxed with density functional theory in a plane-wave PAW code, using BLYP, a GGA functional, with spin. DFT starts from a learned potential's guess (PET-MAD or PET-OMat) where that lies near the starting structure, and from the starting structure too where the guess goes far. A few collinear magnetic orders are tried wherever a moment survives, and the relaxation keeps the starting symmetry unless such an order lowers it. All this is at 0 K, for perfectly ordered crystals, without zero-point energy, spin–orbit coupling, a Hubbard U or long-range dispersion forces."}, "structure": {"cell": {"a": 7.412, "b": 16.935, "c": 7.709, "beta": 91.54}, "sites": [["Sr", "4e", 0.2249, 0.048, 0.3581], ["H", "4e", 0.0754, 0.6303, 0.8441], ["I", "4e", 0.144, 0.2317, 0.023], ["I", "4e", 0.2724, 0.522, 0.3622], ["I", "4e", 0.3915, 0.6831, 0.8957], ["O", "4e", 0.122, 0.509, 0.1686], ["O", "4e", 0.1221, 0.1851, 0.2398], ["O", "4e", 0.1343, 0.1645, 0.5973], ["O", "4e", 0.1832, 0.0515, 0.0128], ["O", "4e", 0.1952, 0.6089, 0.8081], ["O", "4e", 0.2373, 0.7499, 0.5026], ["O", "4e", 0.394, 0.2238, 0], ["O", "4e", 0.4674, 0.6162, 0.0691], ["O", "4e", 0.4819, 0.0255, 0.7927]], "relaxed_in": "BLYP", "starting_structure": "a calculated one from the Open Quantum Materials Database", "before_relaxation": {"space_group": "P2_1/c", "cell": {"a": 6.987, "b": 15.782, "c": 7.273, "beta": 93.35}, "sites": [["Sr", "4e", 0.2431, 0.0421, 0.3818], ["H", "4e", 0.044, 0.6308, 0.8079], ["I", "4e", 0.1469, 0.2299, 0.0326], ["I", "4e", 0.2676, 0.5269, 0.3857], ["I", "4e", 0.3812, 0.6879, 0.8569], ["O", "4e", 0.1152, 0.5178, 0.1747], ["O", "4e", 0.1366, 0.1853, 0.27], ["O", "4e", 0.1562, 0.1611, 0.6247], ["O", "4e", 0.1704, 0.0576, 0.0233], ["O", "4e", 0.1725, 0.6124, 0.7589], ["O", "4e", 0.215, 0.7399, 0.4627], ["O", "4e", 0.4126, 0.218, 0.0163], ["O", "4e", 0.4408, 0.6156, 0.046], ["O", "4e", 0.4823, 0.0265, 0.8063]]}}, "values": {"volume_Å3_per_atom": 17.27, "density_g_per_cm3": 4.21, "formation_energy_eV_per_atom": -0.778, "band_gap_eV": 3.21, "least_direct_gap_eV": 3.21, "magnetic_order": "none"}, "notes_on_the_results": {"notes": ["Relaxed SrHI₃O₉: space group P2_1/c, 56 atoms in the primitive cell, 17.27 Å³ per atom, 4.21 g/cm³", "Neighbours: Sr has 8 O at 2.60 to 2.79 Å. H has 1 O at 1.00 Å, and faces 1 O at 1.73 Å (O–H···O 178°). I1 and I2 have 3 O at 1.84 to 1.87 Å [IO₃ trigonal pyramid]. I3 has 4 O (3 at 1.82 to 2.02 and 1 at 2.37 Å). O1 has 1 I at 1.85 Å and 2 Sr at 2.66 and 2.71 Å. O2, O4, O8 and O9 have 1 I at 1.83 to 1.86 Å and 1 Sr at 2.60 to 2.79 Å. O3 has 1 H at 1.73 Å on another atom, 1 I at 1.85 Å and 1 Sr at 2.79 Å. O5 has 1 H at 1.00 Å, 1 I at 2.02 Å and 1 Sr at 2.69 Å. O6 has 1 I at 1.82 Å. O7 has 2 I at 1.87 and 2.37 Å (125° apart).", "DFT ends in this structure from a learned potential's guess, which lay near the starting structure.", "Formation energy: −0.778 eV per atom, from fcc Sr (space group Fm-3m), H₂ molecules, solid I₂ (space group Cmce) and O₂ molecules.", "Magnetism: no moments survive from a start with parallel spins.", "Band gap (BLYP): 3.21 eV, direct, at the zone-boundary point k = (0.5, 0, 0). Here k is in the reciprocal axes of the conventional cell."]}, "run_times": {"this_calculation": ["The learned potential PET-MAD, first guess at the structure, which DFT may not use (56 atoms): 27 s on 4 vCPUs (AMD EPYC).", "BLYP single point, 2 runs (56 atoms): 31 s (12 k-points, spin-polarised) and 34 s (48 k-points) on 16 vCPUs.", "BLYP relaxation, 2 runs (56 atoms, 12 k-points): 20 s (2 steps) and 66 s (13 steps) on 16 vCPUs (AMD EPYC).", "BLYP single point with band energies, 2 runs (56 atoms, 12 k-points): 34 s (bands at 43 k-points) and 67 s (bands at 24 k-points) on 16 vCPUs (AMD EPYC).", "Together these used 69 vCPU-minutes."]}}